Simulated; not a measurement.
{"formula": "Sr7Nb6O21", "space_group": "R-3", "property": "surface energy and work function", "of": {"face": "(0 1 -1 2)", "terminations": ["half a plane of O, with SrO at 0.14 Å beneath it as cut", "half a plane of O, with SrO at 0.14 Å beneath it as cut"]}, "method": {"name": "r²SCAN on a slab", "program": "dft", "known_error": "In our r²SCAN tests, work functions were 0.2 eV too low on average and up to 0.7 (37 faces of 16 crystals), and five elements' mean surface energies within 21% of measurement; compounds' are untested."}, "notes": ["The surface stress is rough: in our test on one face of a metal, it went from 0.8 to 1.9 N/m with the mesh and the thickness.", "The cut leaves half of one plane on each side, and a face that ends in a whole plane can have very different values.", "The slab's two sides end in the same planes, but their atoms may lie differently, so its energy and stress are their means, and any pair of numbers has one for each.", "The slab is bare and stoichiometric. A learned potential (PET-OMat) chose its cut and starting positions, from which r²SCAN relaxed it, with its middle held. A reconstruction may have been missed, and no other thickness was tried."], "caution": "Some of these results are doubtful; see the notes after them.", "values": {"mean_surface_energy_J_per_m2": 1.27, "work_function_eV": [2.3, 2.3], "mean_tensile_surface_stress_averaged_over_directions_N_per_m": 0.3, "outer_atoms_move_out_from_slab_middle_A": [{"O": 0.33}, {"O": 0.33}]}, "structure": {"cell": {"a": 5.679, "c": 48.53}, "sites": [["Sr", "3a", 0, 0, 0], ["Sr", "6c", 0, 0, 0.1525], ["Sr", "6c", 0, 0, 0.2327], ["Sr", "6c", 0, 0, 0.3837], ["Nb", "6c", 0, 0, 0.0728], ["Nb", "6c", 0, 0, 0.3095], ["Nb", "6c", 0, 0, 0.457], ["O", "9e", 0.5, 0, 0], ["O", "18f", 0.0048, 0.4623, 0.2398], ["O", "18f", 0.001, 0.4388, 0.1404], ["O", "18f", 0.0054, 0.5243, 0.6196]], "relaxed_in": "r²SCAN", "starting_structure": "a measured one from the Crystallography Open Database", "slab": {"atoms": 102, "thickness_A": 14.5, "surface_cell": {"a": 5.68, "b": 16.51, "gamma": 90.0}}}, "ground_state": {"method": "r²SCAN", "program": "dft", "energy_above_hull_meV_per_atom": 0, "magnetic_order": "none"}, "notes_on_the_results": {"notes": ["Relaxing moves O atoms by up to 1.5 Å, so the values are of a face that has rearranged, and may no longer end as it was cut.", "The cut breaks 23.5 Sr–O (2.56 to 3.09 Å) and 6.4 Nb–O (1.96 to 2.02 Å) bonds per nm², besides 4.3 Sr–O (3.24 to 3.32 Å) contacts, for the two new faces together.", "Another cut of this face gives 1.28 J/m², as the mean of its two sides.", "The remaining notes are on the crystal's structure and ground state.", "The ground state's Fermi level lies about 0.4 eV above a gap of about 3.0 eV, with 2 electrons between them for every 34 atoms."]}, "run_times": {"this_property": ["The learned potential PET-OMat, first guess at the structure, which DFT may not use (34 atoms): 12 s on 4 vCPUs (AMD EPYC).", "The learned potential PET-OMat, screening and relaxations of candidate slabs, 6 runs: from 8 s (at most 96 atoms) to 13 min (at most 173 atoms, 13 faces) on 16 vCPUs, summing to 20 min.", "r²SCAN relaxation in a fixed cell, 4 runs (cell with vacuum): from 23 s (34 atoms, 49 k-points, 7 steps) to 15 min (102 atoms, 21 k-points, 13 steps) on 16 vCPUs (AMD EPYC), summing to 27 min.", "r²SCAN single point, 7 runs: from 20 s (34 atoms, 100 k-points, cell with vacuum) to 7.6 min (102 atoms, 40 k-points, cell with vacuum) on 16 vCPUs (AMD EPYC), summing to 25 min.", "Together these used 19 vCPU-hours.", "These runs were for 4 cuts of its faces together."]}}